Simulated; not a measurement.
{"formula": "LaCrO4F", "space_group": "C2/m", "property": "Bader charges", "method": {"name": "r²SCAN, with Bader's analysis of the density", "program": "our DFT code", "known_error": "In our tests on over 100 crystals, our DFT code's and VASP's mean charges of an element differed by 0.01 e in the median, and by about 0.3 e at most, in perchlorates, where our DFT code's match a calculation with all the electrons."}, "notes": ["Sites are numbered by element in the order of the structure's list, and are given only where an element's atoms differ by 0.05 e or more.", "A Bader charge is not an oxidation state: in a salt it's usually smaller, and in an alloy it also counts how the atoms share the space.", "Our own script averages the atoms' charges, and gives any maximum of the density on a bond between two like atoms of a non-metal or metalloid to those atoms.", "The remaining notes are on the crystal's structure and ground state.", "In a chromate or an alkali metal's vanadate, the gap in r²SCAN can be too wide, as four were by 15 to 23% in our tests."], "values": {"mean_charges_e": {"La": 2.33, "Cr": 2.22, "O": -0.94, "F": -0.77}, "charges_of_unlike_sites_e": {"O1": -0.87, "O2": -0.88, "O3": -1.01}, "mean_basin_volumes_Å3": {"La": 18.1, "Cr": 7.3, "O": 17.3, "F": 17.2}}, "structure": {"cell": {"a": 9.656, "b": 7.538, "c": 6.864, "beta": 105.72}, "sites": [["La", "4i", 0.2074, 0, 0.1159], ["Cr", "4i", 0.3517, 0, 0.7281], ["O", "4i", 0.2624, 0, 0.4926], ["O", "4i", 0.4778, 0, 0.2511], ["O", "8j", 0.1924, 0.3269, 0.1502], ["F", "4i", 0.0183, 0, 0.8203]], "relaxed_in": "r²SCAN", "starting_structure": "a calculated one from the Alexandria database"}, "ground_state": {"method": "r²SCAN", "program": "our DFT code", "energy_above_hull_meV_per_atom": 11, "magnetic_order": "none"}, "notes_on_the_results": {"notes": ["The basins leave out 7% of the cell, where the density is under 0.001 electrons per bohr³."]}, "run_times": {"this_property": ["Our DFT code, r²SCAN single point with Bader charges (14 atoms, 180 k-points): 10 s on 16 vCPUs (AMD EPYC)."]}}